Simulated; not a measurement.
{"film": "amorphous In–Ga–Zn oxide (In:Ga:Zn = 1:4:1)", "defect": "one added H", "method": "Plane-wave PAW DFT in VASP 6.6.1, with the potentials In_d, Ga_d_GW, Zn, O and H, at 450 eV, in a periodic amorphous cell of about 72 metal atoms, made self-consistent at the one k-point (¼, ¼, ¼). Each run begins with a rough one in PBEsol, which in a charged cell gives a BRMIX warning, as it starts from neutral atoms. Every run is a single point at a structure that r²SCAN relaxed in our DFT code, in a cell that a learned potential had quenched. A defect's structure is a minimum from a search about one site. It needn't be the lowest there, nor its charge the stable one. The cell has one defect for about 100 O, and a uniform background cancels any charge. Its O are matched to the perfect film's by the least movement, which also names any vacant site, and a distance from the defect is from the nearest of that site and its H. The O K edge is the absorption of X-rays by one O's 1s electron, in the dipole approximation, as the mean of three polarisations. The cell is made self-consistent, without spin, with a whole 1s electron or half of one taken from that O and from the cell, in the meta-GGA r²SCAN or LAK. With that density held, the empty levels are found at four special k-points. A line's energy is its level, plus the cost in total energy of the whole hole in the same functional, plus one constant for each method, which puts crystalline ZnO's highest peak at 537.6 eV, the median of seven published spectra, which span 1.1 eV. Lines are Gaussians, 1 eV wide at half height, and there are no vibrations or excitations of a second electron. Everything is for 528 to 548 eV. The edge is where the cross-section first reaches 0.25 Mb, the mean energy is weighted by it, and a peak is a maximum that stands out by 3% of the highest. An initial-state shift is the depth of r²SCAN's 1s level with no hole, less the mean in the perfect cell. For that, the levels of the half of the atoms that lie furthest from the defect are aligned with the perfect cell's. The O is the hydroxyl's, or at a vacancy the one within 4 Å whose level the vacancy changes most, up or down. It's compared with the O at the same site of the perfect film. A film's spectrum would be the mean over all its O. The initial-state shifts aren't corrected for the charged defect's periodic images or background. In, Ga and Zn count as bonded to O within 2.65, 2.35 and 2.5 Å, and to H within 2.45, 2.2 and 2.25, and H to O within 1.3.", "film's_making": "The film is modelled by 8 cubic, periodic and stoichiometric cells of 174 atoms, with no surface and no hydrogen of their own. A learned potential cooled each from a melt, at 10 K/ps from 1,900 to 700 K, at no pressure. r²SCAN relaxed the cells to zero pressure, though a cube keeps a shear stress of about 1 GPa, and aged them: it put a vacancy (neutral, and +2) or a proton at each O, or a hydride beside each metal atom, relaxed, undid that and relaxed again, and kept any form that was over 0.04 eV lower with no O–O or metal–metal bond. A wider search can still find lower ones. A sputtered or ALD film isn't made so, and its structure may differ.", "known_errors": "At three sites in r²SCAN with a whole hole, a 3×3×3 mesh in place of the four k-points changed the cross-section by 1% on average, and moved the edge and peaks by at most 0.1 eV, though a faint peak can come or go. No larger cell was tried, and no second code has repeated a spectrum.", "lab_check": "Six measured peaks of crystalline β-Ga₂O₃, In₂O₃ and Mg(OH)₂ were compared with our nearest ones. On the scale that we had fixed beforehand, from the highest peaks of ZnO and MgO, r²SCAN's with a whole hole were 1.0 eV off on average, or 30% of the peaks' spacing, which misses our bar of 15%. That matched different peaks of MgO, so after seeing the spectra we set the scale here on ZnO alone. On it the miss is 0.5 eV (15%) with a whole hole in either functional, which is no fresh test. Half a hole does as well on the oxides, but gives no separate first peak in the hydroxide. The heights weren't checked, and we found no measured spectrum of a film like these or of a defect.", "series": "O K edges: added H atoms in amorphous In–Ga–Zn oxide (In:Ga:Zn = 1:4:1)", "cell": {"name": "cell 5, site 144", "atoms_with_no_defect": "In12 Ga48 Zn12 O102", "side_Å": 12.86, "film's_density_g/cm³": 5.53}, "charge": "+1", "hydrogen_is": "a hydroxyl", "atoms_within_4_Å_of_the_defect_or_described_below,_by_their_numbers_in_this_cell,_xyz_in_Å": "H 174: 0.00 0.00 0.00; O 156: 0.21 -0.93 0.24; O 167: -0.57 1.58 -0.37; Ga 21: 0.50 1.24 -1.88; Zn 62: 0.34 -0.15 2.28; Ga 17: -1.39 -1.97 0.23; O 143: 2.10 0.68 -1.16; Ga 20: -2.31 1.07 0.05; O 107: -2.42 -0.62 0.94; O 89: 0.99 1.61 2.03; In 7: 2.31 -1.38 -0.76; O 144: -0.25 -0.03 -2.90; In 2: 0.08 3.23 1.02; O 170: -1.94 2.09 1.92; O 109: -3.09 0.22 -1.51; O 138: 1.66 -1.44 2.72; Zn 68: -2.09 -0.78 -2.76; O 108: -2.01 -2.59 -1.37; O 154: -0.68 -3.16 1.50; O 117: 1.34 -2.50 -2.25; O 161: -1.15 -0.21 3.49; O 141: 3.58 -0.55 0.78; Ga 56: 3.48 1.37 -0.13; O 142: 2.04 -3.23 0.37; Ga 33: 1.16 -3.06 2.03; O 169: 0.80 2.94 -2.52", "O": "atom 156", "is": "a hydroxyl's O", "neighbours_(and_how_many_O_each_metal_has)": "Ga at 1.91 Å (4 O), Zn at 2.19 Å (4 O), In at 2.37 Å (6 O); H at 0.989 Å", "from_the_defect_Å": 0.99, "in_the_perfect_film": "Ga at 1.82 Å (4 O), Zn at 2.00 Å (4 O), In at 2.18 Å (6 O)", "moved_from_there_Å": 0.12, "initial-state_shift_in_r²SCAN_eV": 0.91, "of_which_the_change_from_the_perfect_film_eV": 1.61, "absorption_in_the_perfect_film": {"cross-section_in_Mb_at_every_0.5_eV_from_528_eV": {"r²SCAN, whole hole": "0.00 0.00 0.00 0.00 0.00 0.02 0.06 0.13 0.27 0.42 0.57 0.77 0.95 0.95 0.90 0.86 0.79 0.77 0.83 0.94 1.00 0.90 0.71 0.55 0.43 0.39 0.36 0.36 0.35 0.34 0.35 0.39 0.42 0.45 0.46 0.41 0.33 0.29 0.30 0.34 0.37", "r²SCAN, half a hole": "0.00 0.00 0.00 0.00 0.01 0.04 0.08 0.16 0.28 0.39 0.50 0.66 0.77 0.84 0.97 0.98 0.88 0.86 0.96 1.13 1.24 1.18 1.01 0.76 0.58 0.51 0.50 0.48 0.44 0.42 0.45 0.47 0.51 0.55 0.53 0.43 0.35 0.34 0.37 0.40 0.45", "LAK, whole hole": "0.00 0.00 0.00 0.00 0.00 0.02 0.07 0.14 0.26 0.39 0.55 0.76 0.96 0.98 0.91 0.82 0.75 0.75 0.81 0.89 0.95 0.86 0.68 0.52 0.42 0.38 0.35 0.35 0.33 0.33 0.34 0.37 0.40 0.44 0.45 0.40 0.32 0.28 0.30 0.34 0.38"}, "peaks_in_eV_(and_Mb)": {"r²SCAN, whole hole": "534.2 (0.97), 537.9 (1.00), 544.9 (0.46)", "r²SCAN, half a hole": "535.2 (1.00), 538.0 (1.24), 544.6 (0.55)", "LAK, whole hole": "534.3 (0.99), 538.0 (0.95), 544.8 (0.45)"}, "edge_eV": {"r²SCAN, whole hole": 531.95, "r²SCAN, half a hole": 531.89, "LAK, whole hole": 531.96}, "mean_energy_eV": {"r²SCAN, whole hole": 538.53, "r²SCAN, half a hole": 538.87, "LAK, whole hole": 538.52}}, "absorption_with_the_defect": {"cross-section_in_Mb_at_every_0.5_eV_from_528_eV": {"r²SCAN, whole hole": "0.00 0.00 0.00 0.00 0.00 0.00 0.00 0.00 0.00 0.01 0.05 0.13 0.27 0.43 0.59 0.87 1.13 1.12 1.13 1.26 1.21 1.15 1.29 1.31 1.07 0.81 0.65 0.55 0.45 0.40 0.37 0.37 0.40 0.40 0.37 0.36 0.35 0.34 0.35 0.34 0.29", "r²SCAN, half a hole": "0.00 0.00 0.00 0.00 0.00 0.00 0.00 0.00 0.01 0.03 0.06 0.14 0.25 0.34 0.43 0.60 0.75 0.88 1.06 1.07 0.95 0.95 1.12 1.43 1.61 1.43 1.17 0.90 0.71 0.64 0.59 0.56 0.55 0.53 0.51 0.49 0.46 0.46 0.44 0.38 0.33", "LAK, whole hole": "0.00 0.00 0.00 0.00 0.00 0.00 0.00 0.00 0.00 0.01 0.05 0.11 0.23 0.37 0.53 0.81 1.12 1.19 1.17 1.27 1.23 1.13 1.20 1.25 1.06 0.81 0.65 0.57 0.46 0.39 0.36 0.35 0.37 0.39 0.38 0.35 0.34 0.33 0.35 0.34 0.30"}, "peaks_in_eV_(and_Mb)": {"r²SCAN, whole hole": "536.2 (1.16), 537.6 (1.27), 539.3 (1.34)", "r²SCAN, half a hole": "537.2 (1.10), 539.9 (1.61)", "LAK, whole hole": "537.7 (1.28), 539.3 (1.26), 544.6 (0.39)"}, "edge_eV": {"r²SCAN, whole hole": 533.95, "r²SCAN, half a hole": 533.99, "LAK, whole hole": 534.07}, "mean_energy_eV": {"r²SCAN, whole hole": 539.53, "r²SCAN, half a hole": 540.27, "LAK, whole hole": 539.56}}, "change_from_the_perfect_film_eV": {"edge": {"r²SCAN, whole hole": 2.0, "r²SCAN, half a hole": 2.11, "LAK, whole hole": 2.11}, "mean energy": {"r²SCAN, whole hole": 1.0, "r²SCAN, half a hole": 1.4, "LAK, whole hole": 1.04}}, "run_times": ["r²SCAN ground state, with core levels and field gradients, in VASP, 2 runs (174 to 175 atoms): 490 to 673 s each on 16 vCPUs (Intel Xeon).", "r²SCAN single point with a core hole, and its absorption at that density, in VASP, 2 runs (174 to 175 atoms): 1,920 to 2,287 s each on 16 vCPUs (Intel Xeon).", "r²SCAN single point with half a core hole, and its absorption at that density, in VASP, 2 runs (174 to 175 atoms): 2,279 to 2,300 s each on 16 vCPUs (AMD EPYC).", "LAK single point with a core hole, and its absorption at that density, in VASP, 2 runs (174 to 175 atoms): 2,305 to 2,350 s each on 16 vCPUs (Intel Xeon).", "LAK ground state, with core levels and field gradients, in VASP, 2 runs (174 to 175 atoms): 779 to 801 s each on 16 vCPUs (AMD EPYC, Intel Xeon)."]}